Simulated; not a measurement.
{"formula": "PbCuF6", "space_group": "P-1", "property": "Bader charges", "method": {"name": "r²SCAN+U (U = 3 eV on Cu), with Bader's analysis of the density", "program": "our DFT code", "known_error": "In our tests on over 100 crystals, our DFT code's and VASP's mean charges of an element differed by 0.01 e in the median, and by about 0.3 e at most, in perchlorates, where our DFT code's match a calculation with all the electrons."}, "notes": ["A Bader charge is not an oxidation state: in a salt it's usually smaller, and in an alloy it also counts how the atoms share the space.", "Our own script averages the atoms' charges, and gives any maximum of the density on a bond between two like atoms of a non-metal or metalloid to those atoms.", "The values leave out spin–orbit coupling.", "The remaining notes are on the crystal's structure and ground state.", "In our tests on five chlorides and bromides, the gap in r²SCAN with a U was up to 1.5 eV too narrow. We have tested no fluoride, whose gap may be several eV too narrow.", "r²SCAN+U can choose the wrong magnetic order, or give one to a crystal that really has none.", "Where Cu is beyond divalent, the gap and the moments can be false: r²SCAN with a U gave both to LaCuO₃, whose films are paramagnetic metals (Wang et al., arXiv:2504.07369, 2025)."], "values": {"mean_charges_e": {"Pb": 2.53, "Cu": 1.5, "F": -0.67}, "mean_basin_volumes_Å3": {"Pb": 13.0, "Cu": 8.7, "F": 14.6}}, "structure": {"cell": {"a": 5.073, "b": 5.091, "c": 5.527, "alpha": 63.49, "beta": 89.64, "gamma": 62.33}, "sites": [["Pb", "1a", 0, 0, 0], ["Cu", "1f", 0.5, 0, 0.5], ["F", "2i", 0.0921, 0.513, 0.2428], ["F", "2i", 0.2624, 0.8503, 0.7387], ["F", "2i", 0.3994, 0.8654, 0.2561]], "relaxed_in": "r²SCAN+U (U = 3 eV on Cu)", "starting_structure": "a calculated one from the Materials Project"}, "ground_state": {"method": "r²SCAN+U", "program": "our DFT code", "energy_above_hull_meV_per_atom": 0, "magnetic_order": "antiferromagnetic"}, "run_times": {"this_property": ["Our DFT code, r²SCAN+U single point with Bader charges (16 atoms, 192 k-points, spin-polarised): 64 s on 16 vCPUs (Intel Xeon)."]}}